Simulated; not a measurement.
{"formula": "LiUSnS4", "space_group": "Imma", "property": "band gap", "method": {"name": "HSE06, without phonons or spin–orbit coupling", "program": "dft", "known_error": "In our tests HSE06 left no gap in two magnets that are measured to have one of about 1 eV or more."}, "notes": ["The calculation keeps the crystal's symmetry, so it could miss a gap that needs orbitals or charges to order, or atoms to pair.", "The remaining notes are on the crystal's structure and ground state.", "A partly filled 5f shell has several states in r²SCAN, and a calculation can end in one that is up to 0.1 eV per atom above the lowest, with another gap and another ranking of the magnetic orders.", "The ground state's moments on uranium are the spins alone, without the orbital moments that spin–orbit coupling brings. The real moments on uranium, and their order, may be quite different, or they may vanish.", "r²SCAN puts the filled 5f levels of uranium too high and the empty ones too low, which can close a gap, and then makes its magnetic order unreliable.", "r²SCAN+rVV10 can give a metal moments that are too large, or that the real one lacks, and can choose the wrong order."], "caution": "Some of these results are doubtful; see the notes after them.", "values": {"band_gap_eV": 0.0}, "structure": {"cell": {"a": 7.7, "b": 7.973, "c": 11.301}, "sites": [["Li", "4e", 0, 0.25, 0.6326], ["U", "4a", 0, 0, 0], ["Sn", "4c", 0.25, 0.25, 0.25], ["S", "8h", 0, -0.0062, 0.7663], ["S", "8i", 0.2363, 0.25, 0.0062]], "relaxed_in": "r²SCAN+rVV10", "starting_structure": "a calculated one from the Alexandria database"}, "ground_state": {"method": "r²SCAN+rVV10", "program": "dft", "energy_above_hull_meV_per_atom": 88, "band_gap_eV": 0.0, "band_gap_with_spin_orbit_eV": 0.0, "magnetic_order": "ferromagnetic", "kind_of_order_is_decided_in_this_method": false}, "notes_on_the_results": {"notes": ["Neither spin has a gap at the Fermi level in HSE06.", "HSE06's state is the lower of two that were found with the d or f orbitals filled differently, by 6 meV per atom.", "The remaining notes are on the crystal's structure and ground state.", "The magnetic order is undecided, since the lowest states are too close to rank with confidence.", "A distortion to a lower symmetry strains the crystal by up to 2.4% and shifts atoms by up to 0.08 Å, which is averaged out in the structure that is given."]}, "run_times": {"this_property": ["HSE06 single point with band energies (14 atoms, 48 k-points, bands at 7 k-points, spin-polarised): 15 min on 16 vCPUs (Intel Xeon).", "HSE06 single point with band energies (14 atoms, 48 k-points, bands at 7 k-points, spin-polarised): 32 min on 32 vCPUs (Intel Xeon).", "PBEsol+U single point, 3 runs (14 atoms, 2×2×2 k-mesh, spin-polarised): 16 s to 4.4 min each on 4 vCPUs (Intel Xeon), summing to 7.0 min.", "PBEsol+U search for the lowest filling of the orbitals (14 atoms, 2×2×2 k-mesh, spin-polarised, light settings): 3.4 min on 4 vCPUs (Intel Xeon).", "Together these used 22 vCPU-hours."]}}